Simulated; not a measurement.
{"series": "Core levels of the products of the adsorption of compounds of Hf on amorphous SiO₂ with 4.1 Si–CH₃ per nm²", "what_changes": "the ligands", "about": "These values are gathered from the members' own records, and the series may have further members that aren't given here. A pair of members is compared in the methods that have both. The methods disagree on it if two put it in opposite orders, each by more than any stated margin, and it's otherwise too close to tell if one is within that margin. Signs are counted likewise. A percentage is null where the mean size is within the margin. Agreement between methods doesn't show that they're right.", "quantities": [{"quantity": "Hf 4f7/2 binding energy from the clean face's vacuum level, in eV", "methods_and_checks": ["Plane-wave PAW DFT in VASP 6.6.1, as the difference of total energies with and without a core hole, corrected on a surface for the hole's periodic images. Each functional takes the same structure, which r²SCAN+rVV10 in our DFT code relaxed, mostly from a learned potential's proposal. Each element's binding energies are tied to one measured line, so the functionals' agreement on their size shows little, and it's their changes between members that test them. The runs have a frozen core, and on our test molecules r²SCAN's 2p shifts of Al, Si, P and S were on average 6 to 7% larger than all-electron PySCF's, by up to 0.6 eV, and some metals' were off by as large a share or more. A small shift whose initial- and final-state parts nearly cancel can be off by a larger one. A member with unlike atoms of an element gives the sort that its note names. Unless the quantity names an element, that atom can be of another element from one member to the next, as the one that binds comes first. Outside metals each face has its own zero, its vacuum level, so a change of binding energy between faces includes that of their potentials, and spectra wouldn't show it as it stands. Members can differ in their site and coverage, and their own records have the known errors."], "members": [{"member": "HfCl4", "note": "4f7/2 of Hf in Cl3Hf, bonded to 3 Cl, and to O of the surface; its sort is unchecked against measurements", "r²SCAN": 22.76, "HSE06": 22.77, "PBEsol": 22.36}, {"member": "HfI4", "note": "4f7/2 of Hf in HfI3, bonded to 3 I, and to O of the surface; its sort is unchecked against measurements", "r²SCAN": 22.12, "HSE06": 22.16, "PBEsol": 21.75}, {"member": "Hf(OiPr)4", "note": "4f7/2 of Hf in C12H28HfO4, bonded to 4 O, and to O of the surface; its sort is unchecked against measurements", "r²SCAN": 21.23, "HSE06": 21.26, "PBEsol": 20.89}], "agreement": {"margin": 0.1, "all methods": {"on_each_member's_sign": {"agree": 3, "disagree": 0}, "on_each_pair's_order": {"agree": 3, "disagree": 0}}, "HSE06 against r²SCAN": {"on_each_member's_sign": {"agree": 3, "disagree": 0}, "on_each_pair's_order": {"agree": 3, "disagree": 0}, "mean_difference": 0.0267, "mean_absolute_difference_as_percent_of_the_mean_size": 0.1, "mean_absolute_difference_in_changes_between_members_as_percent_of_their_mean_size": 2.0}, "PBEsol against r²SCAN": {"on_each_member's_sign": {"agree": 3, "disagree": 0}, "on_each_pair's_order": {"agree": 3, "disagree": 0}, "mean_difference": -0.37, "mean_absolute_difference_as_percent_of_the_mean_size": 1.7, "mean_absolute_difference_in_changes_between_members_as_percent_of_their_mean_size": 3.9}}}, {"quantity": "shift of the named atom's line from the free molecule's, in eV", "methods_and_checks": ["Plane-wave PAW DFT in VASP 6.6.1, as the difference of total energies with and without a core hole, corrected on a surface for the hole's periodic images. Each functional takes the same structure, which r²SCAN+rVV10 in our DFT code relaxed, mostly from a learned potential's proposal. Each element's binding energies are tied to one measured line, so the functionals' agreement on their size shows little, and it's their changes between members that test them. The runs have a frozen core, and on our test molecules r²SCAN's 2p shifts of Al, Si, P and S were on average 6 to 7% larger than all-electron PySCF's, by up to 0.6 eV, and some metals' were off by as large a share or more. A small shift whose initial- and final-state parts nearly cancel can be off by a larger one. A member with unlike atoms of an element gives the sort that its note names. Unless the quantity names an element, that atom can be of another element from one member to the next, as the one that binds comes first. Outside metals each face has its own zero, its vacuum level, so a change of binding energy between faces includes that of their potentials, and spectra wouldn't show it as it stands. Members can differ in their site and coverage, and their own records have the known errors."], "members": [{"member": "HfCl4", "note": "4f7/2 of Hf in Cl3Hf, bonded to 3 Cl, and to O of the surface; counted from free HfCl4's Hf bonded to 4 Cl; its sort is unchecked against measurements", "r²SCAN": -1.51, "HSE06": -1.5, "PBEsol": -1.53}, {"member": "HfI4", "note": "4f7/2 of Hf in HfI3, bonded to 3 I, and to O of the surface; counted from free HfI4's Hf bonded to 4 I; its sort is unchecked against measurements", "r²SCAN": -1.17, "HSE06": -1.18, "PBEsol": -1.2}, {"member": "Hf(OiPr)4", "note": "4f7/2 of Hf in C12H28HfO4, bonded to 4 O, and to O of the surface; counted from free Hf(OiPr)4's Hf bonded to 4 O; its sort is unchecked against measurements", "r²SCAN": 0.02, "HSE06": 0.03, "PBEsol": 0.0}], "agreement": {"margin": 0.1, "all methods": {"on_each_member's_sign": {"agree": 2, "disagree": 0, "too_close_to_tell": 1}, "on_each_pair's_order": {"agree": 3, "disagree": 0}}, "HSE06 against r²SCAN": {"on_each_member's_sign": {"agree": 2, "disagree": 0, "too_close_to_tell": 1}, "on_each_pair's_order": {"agree": 3, "disagree": 0}, "mean_difference": 0.00333, "mean_absolute_difference_as_percent_of_the_mean_size": 1.1, "mean_absolute_difference_in_changes_between_members_as_percent_of_their_mean_size": 1.3}, "PBEsol against r²SCAN": {"on_each_member's_sign": {"agree": 2, "disagree": 0, "too_close_to_tell": 1}, "on_each_pair's_order": {"agree": 3, "disagree": 0}, "mean_difference": -0.0233, "mean_absolute_difference_as_percent_of_the_mean_size": 2.6, "mean_absolute_difference_in_changes_between_members_as_percent_of_their_mean_size": 0.7}}}, {"quantity": "shift from the substrate's own line, of a surface atom that the species has changed, in eV", "methods_and_checks": ["Plane-wave PAW DFT in VASP 6.6.1, as the difference of total energies with and without a core hole, corrected on a surface for the hole's periodic images. Each functional takes the same structure, which r²SCAN+rVV10 in our DFT code relaxed, mostly from a learned potential's proposal. Each element's binding energies are tied to one measured line, so the functionals' agreement on their size shows little, and it's their changes between members that test them. The runs have a frozen core, and on our test molecules r²SCAN's 2p shifts of Al, Si, P and S were on average 6 to 7% larger than all-electron PySCF's, by up to 0.6 eV, and some metals' were off by as large a share or more. A small shift whose initial- and final-state parts nearly cancel can be off by a larger one. A member with unlike atoms of an element gives the sort that its note names. Unless the quantity names an element, that atom can be of another element from one member to the next, as the one that binds comes first. Outside metals each face has its own zero, its vacuum level, so a change of binding energy between faces includes that of their potentials, and spectra wouldn't show it as it stands. Members can differ in their site and coverage, and their own records have the known errors."], "members": [{"member": "HfCl4", "note": "2p3/2 of surface Si bonded to 2 O and C, and to Cl of the species; its sort is unchecked against measurements", "r²SCAN": -0.49, "HSE06": -0.46, "PBEsol": -0.45}, {"member": "HfI4", "note": "2p3/2 of surface Si bonded to 2 O and C, and to I of the species; its sort is unchecked against measurements", "r²SCAN": -0.91, "HSE06": -0.88, "PBEsol": -0.83}, {"member": "Hf(OiPr)4", "note": "2p3/2 of surface Si bonded to 2 O and C, and to O of the species; its sort is unchecked against measurements", "r²SCAN": -0.71, "HSE06": -0.68, "PBEsol": -0.63}], "agreement": {"margin": 0.1, "all methods": {"on_each_member's_sign": {"agree": 3, "disagree": 0}, "on_each_pair's_order": {"agree": 3, "disagree": 0}}, "HSE06 against r²SCAN": {"on_each_member's_sign": {"agree": 3, "disagree": 0}, "on_each_pair's_order": {"agree": 3, "disagree": 0}, "mean_difference": 0.03, "mean_absolute_difference_as_percent_of_the_mean_size": 4.3, "mean_absolute_difference_in_changes_between_members_as_percent_of_their_mean_size": 0.0}, "PBEsol against r²SCAN": {"on_each_member's_sign": {"agree": 3, "disagree": 0}, "on_each_pair's_order": {"agree": 3, "disagree": 0}, "mean_difference": 0.0667, "mean_absolute_difference_as_percent_of_the_mean_size": 9.5, "mean_absolute_difference_in_changes_between_members_as_percent_of_their_mean_size": 9.5}}}]}